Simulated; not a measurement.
{"material": "amorphous Hf₅₃Ta₃₀Ti₁₇ oxide", "family": "amorphous high-κ oxides", "design": {"base": "Hf", "second": "Ta", "second_percent": 30, "third": "Ti", "third_percent": 17, "fourth": null, "fourth_percent": 0, "nitrogen": 0}, "nominal_atomic_percent": {"Hf": 16.83, "O": 68.25, "Ta": 9.52, "Ti": 5.4}, "method": "One cell of this glass, which learned potentials quenched from the melt and DFT then relaxed. One cell's values scatter about the glass's. Springs kept the hot anions from pairing. So fast a quench leaves more disorder than a real glass has, and the composition may really crystallise or unmix. VASP then calculated the cells in r²SCAN+rVV10 at one k-point, without spin. A cell counts as relaxed if no force is over 0.15 eV/Å. A learned potential proposes how the ions follow a strain or a field, and directions in which it slides are pinned. That can leave one cell's modulus a fifth too high. The moduli are Voigt's averages, an upper bound. Neighbours are counted within 1.32 times the cation's usual distance to its three nearest anions, and their means are over the cations. The mean bond length averages each kind of bond's median. The formation energy is from the elements' crystals and molecules, whose runs had their own cutoff and k-meshes, with no correction. The electrons' responses are plain r²SCAN's. The spectrum is of independent electrons on a finer mesh, with the empty bands raised by HSE06's shift. Tauc's line is fitted where α is 30,000 to 200,000 per cm, and no gap is given where it ends well below the cells' lowest transitions. The index is at 633 nm, from ε∞ in a finite field, with that spectrum's dispersion.", "check_against_measurements": {"summary": "Against measurements on dense films and bulk glasses of oxides and oxynitrides, this method's mean error, and its root-mean-square error in a change, were: density 1% low and 5% (45 cases); Young's modulus 18% low and 21% (29 cases); index 1% high and 3% (34 cases); dielectric constant κ 3% low and 37% (76 cases); Tauc gap 13% low and 23% (31 cases, and 1 with no value). Over amorphous materials of all sorts, they were 1% high and 2% for 50 bond lengths, and 1% high and 13% for 53 coordination numbers. No formation energy or thermal conductivity was compared.", "properties": {"density": {"bar": "met", "least_change_taken_as_resolved": "12%"}, "Young's modulus": {"bar": "missed, with an error in a change of 21% (23% among films), against a bar of 11% and 64% for predicting no change", "least_change_taken_as_resolved": "26%"}, "refractive index": {"bar": "missed, with an error in a change of 4.1% among films, against a bar of 3.5% and 19% for predicting no change", "least_change_taken_as_resolved": "7%"}, "dielectric constant κ": {"bar": "missed, with an error in a change of 37% (45% among films), against a bar of 15% and 90% for predicting no change", "least_change_taken_as_resolved": "57%"}, "Tauc gap": {"bar": "missed, with an error in a change of 23%, against a bar of 9% and 39% for predicting no change", "least_change_taken_as_resolved": "26%"}, "mean bond length": {"bar": "missed, with an error in a change of 2.7% among films, against a bar of 2% and 22% for predicting no change", "least_change_taken_as_resolved": "4%"}, "mean coordination number": {"bar": "missed, with an error in a change of 13% (15% among films), against a bar of 10% and 69% for predicting no change", "least_change_taken_as_resolved": "17%"}}}, "atoms_in_the_cell": {"Hf": 17, "O": 69, "Ta": 10, "Ti": 5}, "density_g_per_cm3": 8.021, "youngs_modulus_gpa": 116.347, "mean_coordination": 6.0, "mean_bond_length_angstrom": 2.036, "formation_energy_ev_per_atom": -3.415, "bulk_modulus_gpa": 86.083, "shear_modulus_gpa": 45.636, "failures": [], "structure_from_the_learned_potential": {"cubic_cell_side_angstrom": 10.898, "positions_angstrom": {"Hf": [[0.323, 7.558, 7.235], [5.786, 7.103, 1.134], [2.861, 8.271, 4.622], [6.288, 6.821, 4.426], [2.258, 0.525, 5.319], [5.541, 0.057, 5.0], [9.109, 9.243, 9.368], [10.202, 7.994, 1.333], [7.508, 9.818, 2.167], [2.965, 5.994, 10.501], [0.592, 0.544, 8.13], [3.131, 9.143, 8.404], [8.401, 5.093, 6.278], [8.507, 6.125, 9.688], [10.29, 9.981, 4.68], [3.475, 6.269, 7.065], [8.399, 2.072, 4.194]], "O": [[2.253, 8.014, 6.584], [6.222, 9.069, 0.607], [7.047, 6.16, 0.052], [1.606, 4.59, 9.837], [5.331, 5.919, 2.742], [8.542, 0.361, 5.432], [4.231, 3.678, 3.842], [7.984, 1.036, 2.368], [2.466, 7.118, 8.796], [6.062, 0.895, 0.503], [8.72, 2.159, 10.783], [9.49, 3.462, 3.033], [6.233, 10.626, 6.944], [6.57, 3.194, 10.168], [1.093, 2.368, 1.301], [4.716, 4.899, 0.137], [2.899, 5.158, 1.656], [8.205, 5.884, 4.206], [4.431, 7.033, 5.318], [3.107, 10.791, 1.09], [0.101, 9.193, 8.341], [2.91, 7.934, 2.656], [6.841, 7.899, 2.732], [1.375, 7.031, 0.783], [9.939, 5.986, 7.798], [7.197, 6.836, 6.416], [6.42, 1.977, 4.856], [0.823, 4.546, 3.153], [5.261, 3.098, 7.571], [8.879, 9.439, 0.504], [4.864, 8.081, 7.77], [3.856, 2.557, 1.418], [10.286, 1.129, 3.687], [2.111, 6.272, 4.487], [0.314, 0.435, 6.099], [6.506, 3.452, 2.027], [8.733, 3.279, 5.712], [5.978, 10.51, 3.194], [1.419, 0.991, 9.89], [9.544, 0.315, 8.591], [2.402, 10.734, 7.407], [9.249, 9.238, 3.083], [2.069, 1.245, 3.43], [3.6, 2.464, 9.817], [6.372, 8.817, 5.262], [7.73, 4.765, 8.274], [0.318, 2.708, 7.962], [1.369, 9.709, 4.395], [3.967, 7.646, 0.303], [8.484, 9.335, 7.211], [2.072, 9.257, 10.068], [10.371, 8.264, 5.688], [9.271, 6.039, 1.507], [1.381, 5.469, 7.102], [4.175, 5.312, 8.714], [9.947, 7.494, 10.193], [4.42, 10.325, 9.352], [7.3, 10.404, 9.176], [10.41, 5.266, 5.271], [7.67, 7.776, 8.855], [7.815, 2.113, 7.89], [6.299, 4.716, 5.468], [9.73, 4.346, 9.76], [4.05, 1.533, 5.573], [1.227, 2.925, 5.067], [0.045, 6.988, 3.04], [3.778, 9.987, 5.065], [3.438, 4.457, 6.136], [0.707, 9.421, 1.537]], "Ta": [[8.018, 0.356, 7.298], [4.699, 4.08, 2.085], [2.542, 1.562, 0.378], [4.918, 3.637, 9.314], [9.733, 5.386, 3.195], [6.673, 8.476, 7.15], [0.335, 4.433, 8.551], [0.67, 2.431, 3.183], [2.402, 9.004, 0.949], [4.965, 3.343, 5.602]], "Ti": [[7.298, 2.099, 1.029], [5.883, 10.397, 10.3], [1.801, 6.254, 2.565], [8.224, 3.115, 9.319], [1.284, 4.731, 5.234]]}}, "structure_relaxed_by_dft": {"cubic_cell_side_angstrom": 10.86, "positions_angstrom": {"Hf": [[0.351, 7.502, 7.26], [5.729, 7.06, 1.122], [2.822, 8.255, 4.604], [6.269, 6.815, 4.418], [2.22, 0.533, 5.294], [5.505, 0.049, 4.951], [9.078, 9.212, 9.326], [10.151, 8.0, 1.353], [7.443, 9.783, 2.123], [2.934, 5.978, 10.463], [0.558, 0.507, 8.104], [3.097, 9.126, 8.38], [8.383, 5.091, 6.268], [8.538, 6.096, 9.711], [10.208, 9.915, 4.694], [3.479, 6.266, 7.038], [8.376, 2.071, 4.18]], "O": [[2.248, 7.993, 6.565], [6.188, 9.001, 0.568], [7.035, 6.166, 0.051], [1.615, 4.552, 9.809], [5.313, 5.891, 2.754], [8.481, 0.349, 5.376], [4.184, 3.651, 3.83], [7.97, 1.007, 2.391], [2.4, 7.098, 8.757], [6.145, 0.828, 0.49], [8.726, 2.142, 10.772], [9.462, 3.445, 3.018], [6.185, 10.601, 6.901], [6.577, 3.204, 10.183], [1.113, 2.389, 1.265], [4.731, 4.938, 0.162], [2.893, 5.116, 1.645], [8.185, 5.882, 4.197], [4.405, 7.028, 5.296], [3.141, 10.751, 1.073], [0.108, 9.193, 8.303], [2.917, 7.906, 2.636], [6.793, 7.877, 2.712], [1.374, 7.002, 0.79], [9.907, 5.94, 7.796], [7.16, 6.815, 6.405], [6.39, 1.975, 4.849], [0.82, 4.528, 3.127], [5.242, 3.128, 7.544], [8.823, 9.421, 0.489], [4.84, 8.062, 7.767], [3.915, 2.534, 1.381], [10.258, 1.104, 3.681], [2.102, 6.243, 4.464], [0.264, 0.438, 6.085], [6.523, 3.424, 2.081], [8.688, 3.26, 5.725], [5.896, 10.48, 3.131], [1.458, 0.994, 9.823], [9.46, 0.33, 8.587], [2.37, 10.699, 7.355], [9.186, 9.188, 3.069], [2.078, 1.219, 3.381], [3.619, 2.501, 9.768], [6.362, 8.801, 5.249], [7.713, 4.74, 8.28], [0.283, 2.671, 7.928], [1.326, 9.679, 4.387], [3.93, 7.645, 0.266], [8.487, 9.318, 7.14], [2.031, 9.235, 10.034], [10.371, 8.19, 5.693], [9.257, 6.02, 1.468], [1.38, 5.449, 7.085], [4.173, 5.347, 8.704], [9.959, 7.498, 10.156], [4.346, 10.358, 9.322], [7.21, 10.243, 9.058], [10.382, 5.23, 5.252], [7.717, 7.71, 8.787], [7.703, 2.091, 7.906], [6.272, 4.712, 5.441], [9.718, 4.315, 9.765], [4.018, 1.529, 5.553], [1.24, 2.889, 5.03], [0.043, 6.974, 3.045], [3.746, 9.953, 5.039], [3.408, 4.458, 6.109], [0.695, 9.409, 1.55]], "Ta": [[7.965, 0.366, 7.251], [4.714, 4.062, 2.094], [2.563, 1.57, 0.36], [4.943, 3.679, 9.298], [9.71, 5.375, 3.182], [6.664, 8.469, 7.16], [0.335, 4.394, 8.522], [0.673, 2.408, 3.149], [2.397, 8.988, 0.95], [4.949, 3.32, 5.584]], "Ti": [[7.318, 2.08, 1.055], [5.834, 10.328, 10.237], [1.794, 6.216, 2.542], [8.209, 3.097, 9.299], [1.315, 4.707, 5.231]]}}, "run_times": ["melt and quench on the learned potential PET-MAD-S 1.6 (with VASP's single points, to correct its pressure), 6 runs (97 to 104 atoms): 6,813 to 10,330 s each on 4 vCPUs (AMD EPYC, Intel Xeon).", "r²SCAN+rVV10 relaxation in VASP, 6 runs (97 to 104 atoms): 703 to 1,590 s each on 16 vCPUs (AMD EPYC).", "r²SCAN response to a field in VASP, 4 runs (97 to 104 atoms): 1,321 to 2,074 s each on 16 vCPUs (AMD EPYC, Intel Xeon).", "r²SCAN+rVV10 force constants in VASP, 4 runs (97 to 104 atoms): 611 to 1,271 s each on 16 vCPUs (AMD EPYC, Intel Xeon).", "r²SCAN+rVV10 elastic constants in VASP, 6 runs (97 to 104 atoms): 944 to 2,482 s each on 16 vCPUs (AMD EPYC, Intel Xeon).", "HSE06 levels in VASP, 4 runs (97 to 104 atoms): 312 to 400 s each on 16 vCPUs (AMD EPYC).", "r²SCAN optical spectrum in VASP, 4 runs (97 to 104 atoms): 595 to 2,404 s each on 16 vCPUs (AMD EPYC)."]}